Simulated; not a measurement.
{"formula": "MnAl", "space_group": "P4/mmm", "property": "phonon spectrum", "method": {"name": "harmonic phonons by finite displacements in r²SCAN", "program": "The DFT code for the forces and phonopy 4.13 for the interpolation, with our own scripts for the force constants and sums", "known_error": "In our tests on crystals that r²SCAN makes magnetic metals, the highest optical frequency at Γ, without any longitudinal shift, was typically 4% from the measured one and at worst 19% (12 crystals), but it gave a stable ferromagnet (hcp Co) a large imaginary mode in two programs."}, "notes": ["The force constants are from frozen waves at 8 distinct wavevectors, on a superlattice that is at least 7 Å across.", "The electrons are smeared by 0.15 eV, which weakens any anomaly that comes from the Fermi surface.", "On a superlattice under 10 Å across the displacements may be off by 5% or more, since it has few of the long waves on which they rest.", "The sums over the modes are given whether or not the crystal survives to each temperature, and leave out anharmonicity, thermal expansion, the electrons' part and the spins' part.", "The k-points can move a metal's low modes far: in our tests a denser mesh raised one by half in one metal, and made a large imaginary one real in another.", "An instability that the Fermi surface causes between the calculated wavevectors could be missed, as could a weak one to a uniform strain.", "The Debye temperature is that of a Debye spectrum with the same mean frequency, and can lie far from the usual one, which rests on the sound waves.", "The dispersion's lines are in the reciprocal axes of the conventional cell, and run from Γ up to the wave that doubles the primitive cell. A point with * is interpolated, which is least sure for the lowest branches, and can make a real mode imaginary. On a superlattice under 10 Å across, a low mode with * can be off by half or more, as one was in our test of HfVGe.", "The remaining notes are on the crystal's structure and ground state.", "r²SCAN can give a metal moments that are too large, or that the real one lacks, and can choose the wrong order.", "r²SCAN's large moments on Mn made several metals' volumes over 5% too large in our tests."], "structure": {"cell": {"a": 2.786, "c": 3.578}, "sites": [["Mn", "1a", 0, 0, 0], ["Al", "1d", 0.5, 0.5, 0.5]], "relaxed_in": "r²SCAN", "starting_structure": "a calculated one from the Materials Project"}, "values": {"has_imaginary_modes": false, "highest_frequency_cm-1": 361, "optical_frequencies_at_gamma_cm-1": [285, 285, 321], "frequencies_at_zone_boundary_cm-1": {"R": [153, 155, 184, 244, 325, 361], "X": [164, 213, 235, 239, 288, 332], "Z": [175, 175, 196, 240, 240, 259], "A": [183, 233, 233, 284, 352, 352], "M": [219, 219, 254, 292, 353, 353]}, "dispersion_cm-1": {"(ζ, 0, 0)": {"ζ = 0": [0, 0, 0, 285, 285, 321], "ζ = 1/8*": [66, 74, 98, 279, 291, 317], "ζ = 1/4*": [119, 141, 176, 264, 306, 308], "ζ = 3/8*": [152, 192, 222, 247, 295, 324], "ζ = 1/2": [164, 213, 235, 239, 288, 332]}, "(ζ, ζ, 0)": {"ζ = 0": [0, 0, 0, 285, 285, 321], "ζ = 1/8*": [97, 103, 132, 278, 295, 314], "ζ = 1/4": [171, 187, 206, 291, 301, 318], "ζ = 3/8*": [209, 217, 239, 292, 335, 342], "ζ = 1/2": [219, 219, 254, 292, 353, 353]}, "(0, 0, ζ)": {"ζ = 0": [0, 0, 0, 285, 285, 321], "ζ = 1/8*": [57, 57, 62, 281, 281, 315], "ζ = 1/4*": [110, 110, 120, 270, 270, 300], "ζ = 3/8*": [154, 154, 170, 252, 252, 276], "ζ = 1/2": [175, 175, 196, 240, 240, 259]}}, "density_of_states": {"bin_width_cm-1": 20, "percent_of_modes": [0, 0, 0, 0, 1, 2, 3, 7, 11, 12, 11, 3, 5, 7, 13, 11, 7, 7, 0]}, "mean_frequency_cm-1": 241, "mean_frequency_by_element_cm-1": {"Mn": 198, "Al": 283}, "debye_temperature_of_the_mean_frequency_K": 462, "widest_gap_cm-1": 0, "zero_point_energy_meV_per_atom": 44.8, "vibrational_free_energy_meV_per_atom": {"50 K": 45, "100 K": 43, "200 K": 33, "298 K": 12, "600 K": -91, "1000 K": -285}, "vibrational_entropy_J_per_K_mol_atoms": {"50 K": 0.7, "100 K": 4.9, "200 K": 15.5, "298 K": 23.9, "600 K": 40.3, "1000 K": 52.8}, "isochoric_heat_capacity_J_per_K_mol_atoms": {"50 K": 2.5, "100 K": 10.6, "200 K": 19.4, "298 K": 22.2, "600 K": 24.2, "1000 K": 24.7}, "isochoric_specific_heat_at_298_K_J_per_g_K": 0.541, "mean_on_site_force_constant_N_per_m": {"Mn": 136, "Al": 133}, "rms_displacement_along_one_axis_at_298_K_Å": {"Mn": 0.068, "Al": 0.071}, "rms_displacement_along_one_axis_at_0_K_Å": {"Mn": 0.041, "Al": 0.049}, "rms_displacement_by_axis_at_298_K_Å": {"Mn": {"c": 0.071, "perpendicular to c": 0.067}, "Al": {"c": 0.074, "perpendicular to c": 0.069}}}, "ground_state": {"method": "r²SCAN", "program": "dft", "energy_above_hull_meV_per_atom": 0, "magnetic_order": "antiferromagnetic"}, "notes_on_the_results": {"notes": ["The zone's boundary is listed only where a wave doubles the cell. The softest mode there has 64% of its kinetic energy on Mn and 36% on Al.", "The spectrum has no gap wider than 6 cm⁻¹.", "The forces are those of its calculated antiferromagnetic order at 0 K."]}, "run_times": {"this_property": ["r²SCAN single point (4 atoms, 4,000 k-points, spin-polarised): 11 s on 4 vCPUs (AMD EPYC).", "r²SCAN single point, 12 runs (spin-polarised): from 26 s (4 atoms, 4,000 k-points) to 2.5 min (16 atoms, 1,000 k-points) on 16 vCPUs, summing to 15 min.", "phonopy, phonon spectrum and thermal properties from given force constants (2 atoms): 2 s on 4 vCPUs (Intel Xeon).", "phonopy, phonon density of states from given force constants (2 atoms): 1 s on 4 vCPUs (Intel Xeon).", "phonopy, phonon dispersion from given force constants (2 atoms): 1 s on 4 vCPUs (Intel Xeon).", "Together these used 3.9 vCPU-hours."]}}